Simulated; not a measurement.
{"material": "amorphous Ge₁₅Se₈₅", "family": "infrared chalcogenide glasses", "design": {"base": "Se", "second": "Ge", "second_percent": 15, "third": null, "third_percent": 0, "fourth": null, "fourth_percent": 0}, "nominal_atomic_percent": {"Ge": 15.0, "Se": 85.0}, "method": "One cell of this glass, which learned potentials quenched from the melt and DFT then relaxed. One cell's values scatter about the glass's. The melts were cooled under a load, which was chosen to bring six trial glasses near their measured densities. So fast a quench leaves more disorder than a real glass has, and the composition may really crystallise or unmix. VASP then calculated the cells in r²SCAN+rVV10 at one k-point, without spin. A cell counts as relaxed if no force is over 0.15 eV/Å. A learned potential proposes how the ions follow a strain or a field, and directions in which it slides are pinned. That can leave one cell's modulus a fifth too high. The moduli are Voigt's averages, an upper bound. Neighbours are counted within 0.4 Å of the sum of their covalent radii but not across four-membered rings, and their means are over the atoms. The mean bond length averages each kind of bond's median. The formation energy is from the elements' crystals and molecules, whose runs had their own cutoff and k-meshes, with no correction. The electrons' responses are plain r²SCAN's. The spectrum is of independent electrons on a finer mesh, with the empty bands raised by HSE06's shift. Tauc's line is fitted where α is 100,000 to 400,000 per cm. The index is at 1550 nm, from that spectrum alone. The index leaves out the defects' absorption, below the Tauc gap or under 0.25 eV in r²SCAN. A nearly gapless cell's index can be a fifth from the others'.", "check_against_measurements": {"summary": "Against measurements on chalcogenide films and glasses, this method's mean error, and its root-mean-square error in a change, were: density 3% low and 4% (32 cases, and 1 with no value); Young's modulus 14% low and 20% (32 cases); index 7% high and 11% (18 cases); dielectric constant κ 4% high and 24% (8 cases, and 2 with no value); Tauc gap 22% low and 29% (27 cases). Over amorphous materials of all sorts, they were 1% high and 2% for 50 bond lengths, and 1% high and 13% for 53 coordination numbers. Between like materials the Tauc gap did no better than predicting no change. There were too few cases to judge dielectric constant κ. No formation energy or thermal conductivity was compared.", "properties": {"density": {"bar": "met", "least_change_taken_as_resolved": "10%"}, "Young's modulus": {"bar": "missed, with an error in a change of 20%, against a bar of 13% and 44% for predicting no change", "least_change_taken_as_resolved": "22%"}, "refractive index": {"bar": "missed, with an error in a change of 11%, against a bar of 3.5% and 22% for predicting no change", "least_change_taken_as_resolved": "13%"}, "mean bond length": {"bar": "missed, with an error in a change of 2.7% among films, against a bar of 2% and 22% for predicting no change", "least_change_taken_as_resolved": "4%"}, "mean coordination number": {"bar": "missed, with an error in a change of 13% (15% among films), against a bar of 10% and 69% for predicting no change", "least_change_taken_as_resolved": "17%"}}, "failed": {"Tauc gap, between like materials": "an error in a change of 29%, against a bar of 9% and 24% for predicting no change"}}, "atoms_in_the_cell": {"Ge": 15, "Se": 85}, "density_g_per_cm3": 4.265, "youngs_modulus_gpa": 14.148, "mean_coordination": 2.32, "mean_bond_length_angstrom": 2.374, "formation_energy_ev_per_atom": -0.04, "static_dielectric_constant": 9.394, "refractive_index": 2.638, "tauc_gap_ev": 1.438, "bulk_modulus_gpa": 11.404, "shear_modulus_gpa": 5.47, "electronic_dielectric_constant": 6.92, "hse06_gap_between_levels_at_gamma_ev": 1.359, "failures": [], "structure_from_the_learned_potential": {"cubic_cell_side_angstrom": 14.461, "positions_angstrom": {"Ge": [[9.762, 13.177, 7.088], [5.014, 8.293, 10.849], [2.781, 6.79, 13.231], [11.669, 9.449, 11.868], [6.086, 4.895, 7.616], [4.79, 1.427, 12.085], [4.981, 1.652, 6.372], [2.71, 13.882, 7.978], [11.75, 12.405, 14.374], [11.494, 8.983, 0.753], [8.033, 5.927, 5.047], [0.804, 11.161, 8.684], [12.675, 3.375, 7.792], [3.394, 14.407, 4.53], [8.83, 12.807, 10.042]], "Se": [[11.741, 6.017, 10.127], [9.399, 5.944, 7.014], [0.961, 4.581, 3.909], [6.258, 4.048, 1.173], [13.78, 5.855, 14.151], [6.947, 2.724, 7.133], [11.553, 11.07, 1.862], [10.635, 0.008, 0.308], [9.396, 5.286, 14.127], [3.65, 1.56, 8.355], [8.437, 13.936, 0.846], [13.846, 3.628, 0.726], [5.921, 12.598, 2.445], [1.494, 1.611, 13.334], [4.122, 5.074, 8.934], [12.651, 2.747, 12.013], [5.708, 5.815, 5.488], [7.659, 1.549, 10.076], [3.908, 7.422, 8.88], [13.299, 1.161, 10.518], [14.368, 10.467, 5.232], [0.624, 13.013, 2.823], [2.238, 5.011, 5.84], [11.757, 7.212, 2.284], [2.916, 2.513, 0.499], [4.7, 1.059, 0.018], [13.513, 8.292, 5.343], [12.872, 5.738, 8.006], [2.824, 10.434, 7.604], [1.066, 7.86, 1.844], [8.118, 8.033, 3.933], [5.35, 9.202, 1.051], [9.887, 7.893, 12.106], [6.518, 2.967, 11.51], [4.919, 12.349, 14.05], [4.568, 5.318, 12.616], [8.661, 13.238, 3.146], [7.584, 13.149, 8.048], [14.189, 0.025, 1.277], [3.662, 2.34, 4.495], [7.534, 5.912, 1.117], [7.814, 6.038, 8.762], [5.236, 13.881, 10.881], [6.11, 10.378, 2.975], [7.593, 9.172, 5.932], [13.234, 8.963, 13.564], [2.691, 2.423, 11.49], [11.016, 12.762, 9.034], [10.655, 14.388, 3.861], [11.817, 3.612, 1.837], [3.241, 8.971, 12.357], [10.982, 11.707, 12.203], [0.768, 5.762, 12.342], [3.025, 13.126, 2.569], [5.571, 14.034, 5.434], [1.541, 13.847, 5.936], [2.215, 9.527, 3.053], [10.055, 3.173, 0.276], [9.914, 0.804, 5.927], [8.155, 10.765, 11.105], [2.843, 6.523, 1.118], [12.43, 2.922, 5.481], [4.311, 12.126, 8.202], [10.284, 11.544, 5.456], [9.306, 8.845, 14.175], [6.449, 9.834, 9.694], [10.779, 3.87, 10.742], [13.922, 13.171, 13.806], [13.466, 11.501, 7.148], [8.913, 0.179, 11.582], [6.337, 6.791, 12.115], [3.591, 8.309, 4.508], [3.727, 12.489, 12.024], [0.345, 9.363, 10.209], [12.538, 9.042, 9.699], [6.397, 10.506, 13.896], [10.602, 2.642, 8.725], [1.197, 13.269, 9.721], [13.27, 4.974, 4.677], [8.931, 4.062, 3.788], [9.675, 9.714, 6.828], [7.058, 2.893, 3.234], [11.371, 8.29, 4.367], [2.118, 7.333, 6.101], [0.059, 2.299, 8.856]]}}, "structure_relaxed_by_dft": {"cubic_cell_side_angstrom": 14.482, "positions_angstrom": {"Ge": [[9.66, 13.251, 7.084], [5.038, 8.283, 10.92], [2.897, 6.73, 13.328], [11.837, 9.324, 12.0], [6.107, 4.928, 7.781], [4.764, 1.212, 11.928], [5.085, 1.708, 6.427], [2.722, 13.999, 7.971], [11.816, 12.318, 14.466], [11.554, 8.894, 0.871], [8.083, 6.03, 5.196], [0.609, 11.379, 8.553], [12.962, 3.294, 7.768], [3.431, 0.054, 4.546], [8.764, 12.712, 10.098]], "Se": [[12.155, 5.731, 10.023], [9.398, 6.035, 7.199], [0.767, 4.816, 3.603], [6.011, 4.395, 1.882], [13.833, 5.705, 14.073], [7.027, 2.784, 7.251], [11.481, 10.99, 1.949], [10.725, 14.359, 0.544], [8.687, 4.864, 13.76], [3.756, 1.614, 8.406], [8.484, 13.662, 0.851], [13.634, 3.386, 0.386], [5.935, 12.774, 2.357], [1.548, 1.842, 13.39], [4.104, 5.128, 9.066], [12.16, 2.764, 12.091], [5.77, 5.868, 5.634], [7.869, 1.516, 10.142], [3.87, 7.454, 8.955], [13.247, 1.321, 10.712], [14.136, 10.532, 5.25], [0.638, 13.09, 2.884], [2.233, 5.243, 5.371], [11.723, 7.092, 2.41], [3.241, 2.692, 0.277], [4.757, 0.913, 14.318], [13.521, 8.287, 5.35], [12.748, 5.669, 7.744], [2.406, 10.748, 7.094], [1.17, 7.967, 1.969], [8.124, 8.122, 4.022], [5.558, 9.293, 1.14], [10.175, 7.63, 12.232], [6.395, 2.87, 11.331], [4.943, 12.299, 13.979], [4.718, 5.243, 12.837], [8.261, 13.762, 3.223], [7.496, 13.021, 8.106], [14.144, 14.476, 1.319], [3.823, 2.444, 4.52], [7.54, 5.895, 1.098], [7.799, 6.118, 8.941], [5.257, 13.685, 10.73], [6.337, 10.555, 3.005], [7.661, 9.271, 6.039], [13.357, 8.936, 13.78], [2.644, 2.21, 11.345], [10.93, 12.919, 9.076], [10.604, 0.155, 3.843], [11.589, 3.698, 1.492], [3.373, 8.924, 12.546], [11.074, 11.586, 12.268], [0.878, 5.788, 12.335], [3.048, 13.254, 2.588], [5.542, 14.041, 5.556], [1.533, 14.124, 5.932], [2.318, 9.744, 2.974], [9.758, 3.002, 0.146], [9.746, 0.862, 5.915], [8.306, 10.546, 11.036], [2.893, 6.549, 1.208], [13.169, 2.494, 5.551], [4.047, 11.997, 8.207], [10.26, 11.663, 5.427], [9.436, 8.639, 14.218], [6.432, 9.831, 9.716], [10.555, 3.824, 10.382], [14.0, 13.091, 13.897], [13.137, 11.462, 7.181], [8.816, 14.474, 11.738], [6.406, 6.689, 12.006], [3.716, 8.609, 4.497], [3.768, 12.336, 11.936], [0.476, 9.816, 10.39], [12.875, 8.853, 9.915], [6.536, 10.518, 13.912], [10.769, 2.493, 8.473], [1.04, 13.488, 9.589], [13.118, 4.628, 4.549], [9.117, 4.271, 3.884], [9.772, 9.827, 6.846], [7.321, 2.946, 3.383], [11.325, 8.207, 4.457], [2.217, 7.521, 5.965], [0.151, 2.65, 9.32]]}}, "run_times": ["melt and quench on a learned NEP in LAMMPS, and an anneal on PET-MAD-S 1.6, 6 runs (100 atoms): 834 to 2,710 s each on 4 vCPUs (AMD EPYC, Intel Xeon).", "r²SCAN+rVV10 relaxation in VASP, 6 runs (100 atoms): 252 to 1,054 s each on 16 vCPUs (AMD EPYC, Intel Xeon).", "r²SCAN response to a field in VASP, 4 runs (100 atoms): 1,170 to 2,705 s each on 16 vCPUs (AMD EPYC, Intel Xeon).", "r²SCAN+rVV10 force constants in VASP, 4 runs (100 atoms): 428 to 719 s each on 16 vCPUs (AMD EPYC, Intel Xeon).", "r²SCAN+rVV10 elastic constants in VASP, 6 runs (100 atoms): 674 to 1,394 s each on 16 vCPUs (AMD EPYC, Intel Xeon).", "HSE06 levels in VASP, 4 runs (100 atoms): 200 to 323 s each on 16 vCPUs (AMD EPYC).", "r²SCAN optical spectrum in VASP, 4 runs (100 atoms): 406 to 716 s each on 16 vCPUs (AMD EPYC, Intel Xeon)."]}